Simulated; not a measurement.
{"formula": "TiO2", "space_group": "P4_2/mnm", "property": "point defect", "of": {"defect": "interstitial F"}, "method": {"name": "r²SCAN supercell at one k-point, searched from several starting structures in PBEsol, relaxed in VASP, given its energies by single points in our DFT code, corrected for its size, and set against HSE06's band edges, with VASP's changes of energy in a larger supercell of 192 atoms", "program": "VASP 6.6.1 for the supercells' structures, with our DFT code for their energies, our DFT code for the band edges and the permittivity, and pydefect 0.10.1 for the correction", "known_error": "This sort of defect wasn't checked systematically, but donors' levels deeper than 0.1 eV were 0.4 eV from measured ones on average, and anion vacancies' 0.6 eV; formation energies were 0.5 eV off for Schottky and Frenkel pairs, nearly all in halides, and a like calculation of neutral oxygen vacancies was 0.8 eV off; those tests had no larger supercell. All those tests but the oxygen vacancies' had VASP's energies for the supercells, and not our DFT code's. The cells weren't relaxed again in our DFT code, which would usually change the energies only slightly."}, "notes": ["Charges from +1 to −1 were calculated, in a supercell of 78 atoms whose images lie 9.7 Å apart. There, at one mean-value k-point, away from Γ, VASP relaxed eleven defect structures with PBEsol, and then, with r²SCAN, the best at each charge that the defect held. A relaxation stops, often at its first step in the second functional, once it is predicted to gain under 4 meV more in the first or 8 meV in the second, and that gain is counted. One that runs out of steps may have up to 50 meV left. The size correction (after Kumagai and Oba) uses a static permittivity of over 200.", "F₂ and O₂ are taken as no richer than at 1000 K and 1 bar, and all else is at 0 K.", "The remaining notes are on the crystal's structure and ground state.", "A real form can lie above another if it is made at high pressure or temperature. DFT can also misrank two forms, as r²SCAN puts rutile above anatase, and hcp Co above bcc.", "The gap in r²SCAN is typically 20 to 30% too narrow, by our tests."], "caution": "Some of these results are doubtful; see the notes after them.", "values": {"host_band_gap_eV": 3.38, "stable_charges": [1, -1], "transition_levels": [{"charges": "+1/-1", "above_valence_band_eV": 1.78, "below_conduction_band_eV": 1.61}], "formation_energy_with_fermi_level_at_valence_band_top_eV": {"+1": 1.17, "-1": 4.72}, "formation_energy_with_fermi_level_in_mid_gap_eV": 2.86, "growth_for_these_energies": {"favours_the_defect": "most", "chemical_potentials_from_elements_at_0_K_eV": {"F": -2.71}, "in_equilibrium_with": ["O₂ gas at 1000 K and 1 bar", "solid TiOF₂ from our own calculations"]}}, "structure": {"cell": {"a": 4.597, "c": 2.954}, "sites": [["Ti", "2a", 0, 0, 0], ["O", "4f", 0.3046, 0.3046, 0]], "relaxed_in": "r²SCAN", "starting_structure": "a measured one from the Crystallography Open Database"}, "ground_state": {"method": "r²SCAN", "program": "our DFT code", "energy_above_hull_meV_per_atom": 14, "magnetic_order": "none"}, "notes_on_the_results": {"notes": ["Aligned by the mean electrostatic potential, HSE06's valence-band top lies 0.62 eV below r²SCAN's, and its conduction-band bottom 0.57 eV above r²SCAN's, whose gap is 2.19 eV with the supercell's settings. Unless it is said below, a deep level stays put while those edges move, so its depth changes by that edge's shift.", "The formation energies and levels are from single points in our DFT code with r²SCAN, at the same k-point, on the structures that VASP relaxed: the perfect cell's and the defect's at charges of +1 and −1, and also as the trapped electron distorts it. The elements' energies are our DFT code's too, as the chemical potentials are. The structures, the spins, the orbitals that decide which states count and the changes in the larger supercell are VASP's. So are r²SCAN's own gap and band edges above.", "With r²SCAN, VASP also relaxed the states that are stable or nearly so in a larger supercell, of 192 atoms whose images lie 13.0 Å apart, and corrected them likewise. That changed their energies by +0.03 eV at +1 and +0.04 eV at −1. The results include those changes, while the structures and any other state's energy are the first cell's. Counting from the valence-band top, the first cell alone gave (+1/−1) at 1.77 eV.", "The level (+1/−1) takes more than one electron at once (negative U), and there the charge 0 lies 1.41 eV higher with its electron self-trapped (and its self-interaction taken out).", "At a charge of −1, it has 4 Ti at 2.13 to 2.58 Å and 6 O at 2.13 to 2.59 Å, and one O atom has moved 1.1 Å away from it. At a charge of +1, it has 3 Ti at 2.03 to 2.16 Å and 1 O at 2.35 Å, and one O atom has moved 2.2 Å away from it.", "From its element at 0 K, whatever else that would form, it costs 2.71 eV less.", "These further numbers aren't settled. The distortion that traps the electron costs 0.75 eV, so that its light would peak at 2.44 eV.", "With the Fermi level at the valence-band top, the formation energy is 4.36 eV at a charge of 0. By these runs that charge is never stable.", "Only its likeliest places were calculated, so a lower one may have been missed. At a charge of +1 it has pushed one O so far that it may have taken that atom's site, and left that atom as the interstitial. The two may then cost less apart. Only the nearest neighbours are listed, so longer bonds may be left out. In such a compound of Ti, HSE06's gap may be too wide as well as too narrow, and the levels' depths err with it. The edges' error also passes into the formation energies of charged states, and of those with a shallow or localised carrier.", "The functionals r²SCAN, HSE06 and DD-RSH-CAM agree that this defect can turn positive (a donor level) or negative (an acceptor level), and that it is stable at a charge of +1 and −1. A level counts here however deep it is, and needn't dope the crystal. The one level that can be compared is (+1/−1): r²SCAN, HSE06 and DD-RSH-CAM put it 53%, 58% and 59% of the way up their gaps, and differ by 6% of the gap. These results aren't independent: each hybrid starts from r²SCAN's structures and spins and tries no other charge, and r²SCAN takes HSE06's band edges. The programs differ too, since r²SCAN's energies are our DFT code's and a hybrid's are VASP's, which can account for part of any disagreement. In r²SCAN, the two programs put this defect's levels up to 0.02 eV apart, or 0.5% of the gap.", "The remaining notes are on the crystal's structure and ground state.", "The crystal lies 14 meV per atom above another structure of this formula, a measured one (COD 7206075) in space group I4_1/amd."]}, "run_times": {"this_property": ["Our DFT code, r²SCAN single point, 5 runs: from 5 s (6 atoms, 144 k-points) to 66 s (78 atoms, 1 k-point) on 4 vCPUs, summing to 2.2 min.", "Our DFT code, HSE06 single point with band energies (6 atoms, 200 k-points, bands at 3 k-points): 17 s on 16 vCPUs (AMD EPYC).", "Our DFT code, r²SCAN single point with band energies, 2 runs (6 atoms, 490 k-points): 5 s (bands at 23 k-points) and 9 s (bands at 4 k-points) on 4 vCPUs (Intel Xeon).", "Our DFT code, r²SCAN DFPT Γ-point phonons, permittivity and Born charges with their ground state (6 atoms, 216 k-points, further k-points of its own for the field's response): 23 s on 4 vCPUs (AMD EPYC).", "Our DFT code, r²SCAN DFPT Γ-point phonons with their ground state (6 atoms, 882 k-points): 14 s on 16 vCPUs (AMD EPYC).", "pydefect, finite-size charge corrections, 18 runs: 2 to 4 s each on 4 vCPUs, summing to 42 s.", "Its runs, timed or not, include those on the perfect crystal, and any on an element, but not those behind its hull of competing phases."]}}